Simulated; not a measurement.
{"material": "amorphous SiO₂/largely crystalline HfO₂ with an oxide layer of Y, at 3.6×10¹⁴ cations/cm²", "family": "thinner and thicker dipole layers between amorphous silica and largely crystalline hafnia", "design": {"dopant": "Y", "codopant": null, "share": 50, "cations": 4}, "added_cations_1e14_per_cm2": {"Y": 3.63}, "method": "Learned potentials made this structure. NEP89 quenched the two films, and PET-MAD relaxed them, and then, with every mass set to 25 u, melted the middle of the stack at 5000 K, held it at 3200 K for 4.5 ps, cooled it to 1400 K in 9 ps and then to 100 K, and relaxed it. r²SCAN at 500 eV (PAW, Γ point, dipole correction) then relaxed it for up to 12 steps, towards 0.12 eV/Å. Atoms tagged 0 stayed where the potentials put them, and those tagged 2 moved as one body. The undoped stacks' and crystalline oxides' values were calculated beforehand in the DFT code, with the same PAW files. A threshold shift is the vacuum step of a blank, which is the same stack with a layer of HfO₂, less this stack's. The blank's layer has as many cations as this one. What HSE06 adds to the blank is taken from a blank with eight. No cell was tested for whether bonds still join the silica to the hafnia.", "check_against_measurements": "At this dose the method failed its check. With La, Al and Y, mean shifts from the blank were 0.165 V off, where predicting no shift gives 0.166, though the three came out in the measured order. From the stack with no layer, which wasn't the check's zero, they were 0.05 V off. The measured values were interpolated or scaled from other doses, and the other elements and quantities are unchecked at this one. Measured with Y alone, in other stacks: −0.14 V for 0.1 nm of its oxide, and −0.22 V for 0.7 nm (Zheng et al., IEEE Transactions on Electron Devices, 2022).", "limits": "There is no silicon channel, gate metal or fixed charge, and the layer was put at the interface by hand. The potentials have no explicit long-range electrostatics. PET-MAD's energies favour large dipoles more than r²SCAN's do, so it probably exaggerates differences between layers. The slab's free faces can set its gap. The melt's height is fixed by an assumed volume for each oxide, which the added thickness mostly repeats.", "note": "This is one small glass. Its step scatters from glass to glass by 0.6 to 1.2 V, depending on the layer, so only the mean of many is a prediction. A state's shares are as the DFT code divides it among the atoms, and another division would give other shares.", "zero_of_the_shifts": "The blank only adds HfO₂ to HfO₂, which should shift nothing, yet its vacuum step lies 0.21 ± 0.05 V from that of the stack with no layer, for an unknown cause. So the zero of these shifts is unsure by about that much, and those from the blank were mostly more negative than the measured ones. This layer's mean shift is negative from the blank and positive from the stack with no layer, so the calculation doesn't show which way it moves a threshold.", "threshold_shift_of_all_cells_V": {"mean": -0.165, "standard_error": 0.071, "cells": 128, "mean_from_the_stack_with_no_layer": 0.048}, "r2SCAN": {"vacuum_step_hafnia_less_silica_eV": 0.072, "slab_gap_eV": 4.041, "highest_filled_state_shares": {"O": 0.95, "Si": 0.0, "Hf": 0.05, "Y": 0.0}, "lowest_empty_state_shares": {"O": 0.68, "Si": 0.24, "Hf": 0.02, "Y": 0.05}, "threshold_shift_V": -0.585, "largest_force_left_eV_per_angstrom": 0.082, "dopants": {"Y": {"effective_coordination_number": 4.64, "oxygen_bond_angstrom": 2.239, "share_of_its_oxygens_on_Si": 0.38, "share_of_its_oxygens_on_Hf": 0.69}}, "Si_O_Si_bridges": 43, "oxygens_on_one_Si": 10, "O_O_bonds": 0}, "structure_from_the_learned_potentials": {"cell_angstrom": [10.5, 10.5, 28.0], "elements": "O O O Si O O Si O O Si Si Si O O Si Si O Si O Si O Si Si Si O O Si O Si O O O Si Si O O Si O O Si O O Si O O O O O O O O O O Si O Si Si O O Si O O O O O O O O Si O O O O Hf Hf O O O O O O O O Hf Hf O O Hf O O O Hf O O O O Hf Hf O O O O Hf O Hf O O O Hf O Hf Hf O O O O O Hf Hf Hf O O O Hf Hf O O Hf O Hf O O O Hf O Hf O O O O Hf O Hf O O Y Y O O O O Y Y O", "tags": "0110111100111100010000100000110111010111101111010000110011100111100010102121122122212112121111111122221112222122121112211221221112222211211222111111111111", "positions_angstrom": [[9.99, 1.163, 5.429], [6.76, 1.494, 10.996], [4.228, 8.316, 13.869], [6.334, 0.602, 7.218], [10.085, 8.36, 9.385], [7.328, 6.486, 13.116], [7.785, 2.765, 11.304], [0.619, 10.288, 10.707], [8.33, 4.993, 7.921], [7.31, 4.896, 9.185], [0.996, 3.007, 8.917], [4.344, 8.883, 9.876], [8.374, 9.949, 10.7], [0.573, 4.341, 9.802], [10.016, 8.405, 7.809], [2.273, 7.023, 7.039], [2.165, 5.665, 6.14], [6.791, 5.533, 11.968], [5.89, 4.426, 8.505], [10.462, 2.546, 6.218], [2.137, 4.033, 8.21], [7.879, 7.685, 5.995], [3.718, 4.669, 12.215], [8.198, 4.75, 6.304], [9.816, 9.944, 7.308], [5.176, 10.099, 6.666], [4.969, 8.501, 6.888], [7.59, 0.715, 6.2], [6.946, 0.394, 15.259], [7.214, 5.945, 10.414], [8.616, 7.689, 7.433], [5.233, 5.188, 11.905], [0.632, 7.16, 12.079], [9.861, 9.281, 10.681], [2.608, 6.528, 8.564], [7.936, 3.535, 9.91], [9.007, 10.452, 5.983], [10.309, 0.48, 13.584], [3.014, 4.701, 10.722], [6.968, 0.068, 10.201], [2.989, 0.638, 11.705], [3.49, 7.952, 6.444], [3.331, 7.556, 12.754], [9.911, 8.207, 11.891], [9.066, 2.112, 12.011], [1.903, 8.474, 16.231], [8.546, 9.016, 5.232], [7.347, 3.965, 12.371], [6.987, 0.029, 8.583], [0.841, 7.789, 7.088], [8.214, 6.169, 5.461], [1.482, 3.083, 5.857], [3.934, 8.025, 11.254], [9.334, 1.72, 13.593], [6.249, 7.796, 6.15], [5.566, 3.624, 7.106], [1.911, 5.47, 9.778], [5.589, 9.752, 10.634], [1.784, 1.8, 9.632], [2.477, 4.132, 6.625], [10.492, 2.224, 7.8], [7.833, 1.468, 14.303], [5.328, 0.501, 14.877], [3.059, 9.83, 9.502], [3.137, 5.991, 13.003], [5.664, 2.043, 7.418], [4.088, 3.887, 6.478], [4.992, 8.235, 8.477], [2.108, 0.396, 10.41], [6.736, 4.058, 6.057], [1.298, 6.687, 10.697], [9.41, 3.754, 5.874], [3.521, 0.467, 20.755], [8.03, 7.51, 14.94], [2.109, 5.724, 21.24], [9.828, 3.107, 14.318], [2.27, 9.567, 19.076], [8.73, 2.225, 22.719], [8.732, 9.221, 22.72], [2.372, 5.457, 18.906], [0.994, 0.474, 20.954], [6.245, 3.975, 20.955], [0.672, 9.225, 22.766], [5.888, 6.445, 17.398], [10.026, 0.473, 22.347], [10.414, 6.487, 18.131], [1.767, 8.103, 12.874], [2.11, 9.224, 21.24], [5.264, 4.601, 18.027], [8.731, 5.725, 22.722], [2.808, 10.423, 14.471], [6.318, 2.871, 17.558], [10.03, 1.826, 18.455], [7.551, 2.271, 19.135], [1.433, 5.544, 15.899], [2.188, 2.065, 19.114], [1.845, 6.702, 17.373], [8.465, 0.453, 18.582], [8.773, 7.468, 20.762], [3.48, 9.221, 22.713], [8.774, 0.469, 20.763], [0.671, 2.225, 22.767], [1.044, 0.476, 18.084], [7.68, 7.629, 16.974], [8.848, 7.648, 18.625], [6.246, 0.476, 20.954], [3.52, 3.971, 20.756], [0.992, 3.974, 20.952], [4.773, 7.474, 22.341], [8.007, 3.797, 16.932], [7.361, 9.225, 21.247], [2.108, 2.225, 21.239], [5.017, 9.401, 17.59], [5.919, 2.224, 22.768], [0.44, 0.409, 16.22], [9.003, 5.641, 15.175], [5.677, 2.984, 15.673], [4.773, 0.473, 22.34], [10.026, 3.973, 22.346], [0.771, 9.679, 14.789], [4.784, 2.028, 18.569], [0.995, 7.473, 20.953], [6.246, 7.475, 20.956], [3.356, 3.687, 18.518], [4.773, 3.973, 22.34], [5.92, 5.723, 22.768], [4.001, 7.115, 16.96], [3.778, 9.149, 16.005], [6.349, 5.981, 15.596], [7.36, 2.225, 21.246], [3.478, 2.222, 22.71], [3.48, 5.725, 22.711], [0.673, 5.723, 22.766], [10.025, 7.473, 22.345], [9.85, 8.252, 14.857], [4.025, 0.156, 18.723], [3.522, 7.469, 20.755], [7.267, 0.828, 16.829], [3.038, 0.439, 16.996], [8.77, 3.972, 20.763], [7.36, 5.724, 21.248], [5.92, 9.226, 22.768], [0.154, 4.936, 14.575], [9.975, 9.573, 18.407], [2.841, 3.362, 16.698], [4.458, 10.321, 12.919], [7.353, 4.159, 14.844], [7.253, 9.381, 14.797], [7.622, 5.934, 19.009], [3.586, 3.404, 13.189], [7.526, 9.249, 19.18], [3.632, 2.209, 15.163], [9.292, 4.007, 18.613], [0.204, 5.854, 12.882]]}, "structure_after_r2SCAN": {"cell_angstrom": [10.5, 10.5, 28.0], "elements": "O O O Si O O Si O O Si Si Si O O Si Si O Si O Si O Si Si Si O O Si O Si O O O Si Si O O Si O O Si O O Si O O O O O O O O O O Si O Si Si O O Si O O O O O O O O Si O O O O Hf Hf O O O O O O O O Hf Hf O O Hf O O O Hf O O O O Hf Hf O O O O Hf O Hf O O O Hf O Hf Hf O O O O O Hf Hf Hf O O O Hf Hf O O Hf O Hf O O O Hf O Hf O O O O Hf O Hf O O Y Y O O O O Y Y O", "tags": "0110111100111100010000100000110111010111101111010000110011100111100010102121122122212112121111111122221112222122121112211221221112222211211222111111111111", "positions_angstrom": [[9.99, 1.163, 5.429], [6.748, 1.49, 10.988], [4.306, 8.365, 13.754], [6.334, 0.602, 7.218], [10.062, 8.362, 9.379], [7.42, 6.488, 13.016], [7.78, 2.768, 11.244], [0.64, 10.301, 10.622], [8.33, 4.993, 7.921], [7.31, 4.896, 9.185], [0.99, 3.019, 8.915], [4.337, 8.894, 9.845], [8.384, 9.967, 10.692], [0.566, 4.352, 9.792], [10.016, 8.405, 7.809], [2.273, 7.023, 7.039], [2.165, 5.665, 6.14], [6.818, 5.565, 11.889], [5.89, 4.426, 8.505], [10.462, 2.546, 6.218], [2.137, 4.033, 8.21], [7.879, 7.685, 5.995], [3.761, 4.718, 12.136], [8.198, 4.75, 6.304], [9.816, 9.944, 7.308], [5.176, 10.099, 6.666], [4.969, 8.501, 6.888], [7.59, 0.715, 6.2], [7.047, 0.461, 15.055], [7.263, 5.985, 10.356], [8.616, 7.689, 7.433], [5.253, 5.287, 11.804], [0.663, 7.198, 12.034], [9.874, 9.308, 10.664], [2.608, 6.528, 8.564], [7.911, 3.51, 9.841], [9.007, 10.452, 5.983], [10.354, 0.496, 13.356], [3.027, 4.728, 10.666], [6.976, 0.067, 10.197], [3.028, 0.661, 11.601], [3.49, 7.952, 6.444], [3.372, 7.586, 12.693], [9.94, 8.247, 11.876], [9.126, 2.176, 11.854], [1.987, 8.623, 16.054], [8.546, 9.016, 5.232], [7.315, 3.976, 12.274], [6.987, 0.029, 8.583], [0.841, 7.789, 7.088], [8.214, 6.169, 5.461], [1.482, 3.083, 5.857], [3.926, 8.012, 11.17], [9.42, 1.768, 13.428], [6.249, 7.796, 6.15], [5.566, 3.624, 7.106], [1.901, 5.488, 9.762], [5.595, 9.748, 10.604], [1.809, 1.813, 9.572], [2.477, 4.132, 6.625], [10.492, 2.224, 7.8], [7.906, 1.544, 14.098], [5.421, 0.551, 14.726], [3.073, 9.844, 9.421], [3.17, 6.021, 12.94], [5.664, 2.043, 7.418], [4.088, 3.887, 6.478], [4.992, 8.235, 8.477], [2.126, 0.406, 10.336], [6.736, 4.058, 6.057], [1.296, 6.728, 10.636], [9.41, 3.754, 5.874], [3.594, 0.607, 20.501], [8.156, 7.597, 14.78], [2.182, 5.864, 20.986], [9.948, 3.132, 14.157], [2.351, 9.691, 18.827], [8.802, 2.365, 22.466], [8.804, 9.361, 22.467], [2.449, 5.58, 18.674], [1.067, 0.614, 20.701], [6.318, 4.115, 20.701], [0.745, 9.365, 22.513], [5.987, 6.572, 17.222], [10.098, 0.613, 22.093], [10.497, 6.648, 17.922], [1.81, 8.137, 12.811], [2.183, 9.364, 20.986], [5.34, 4.714, 17.8], [8.803, 5.865, 22.468], [2.9, 10.495, 14.28], [6.404, 2.998, 17.341], [10.132, 1.956, 18.202], [7.646, 2.398, 18.892], [1.527, 5.712, 15.72], [2.289, 2.185, 18.866], [1.922, 6.866, 17.193], [8.558, 0.578, 18.35], [8.846, 7.608, 20.508], [3.553, 9.361, 22.459], [8.846, 0.609, 20.51], [0.744, 2.365, 22.514], [1.137, 0.601, 17.834], [7.753, 7.775, 16.753], [8.928, 7.791, 18.397], [6.319, 0.616, 20.7], [3.593, 4.111, 20.503], [1.065, 4.114, 20.698], [4.846, 7.614, 22.088], [8.105, 3.892, 16.727], [7.434, 9.365, 20.994], [2.181, 2.365, 20.985], [5.122, 9.546, 17.409], [5.992, 2.364, 22.514], [0.542, 0.563, 15.963], [9.131, 5.719, 15.048], [5.769, 3.074, 15.458], [4.846, 0.613, 22.086], [10.098, 4.113, 22.092], [0.877, 9.77, 14.591], [4.867, 2.166, 18.326], [1.068, 7.613, 20.7], [6.319, 7.615, 20.702], [3.443, 3.827, 18.282], [4.846, 4.113, 22.087], [5.993, 5.863, 22.515], [4.092, 7.263, 16.774], [3.88, 9.246, 15.844], [6.438, 6.07, 15.434], [7.433, 2.365, 20.992], [3.551, 2.362, 22.456], [3.553, 5.865, 22.458], [0.746, 5.863, 22.512], [10.098, 7.613, 22.092], [9.962, 8.343, 14.728], [4.106, 0.305, 18.505], [3.595, 7.609, 20.501], [7.375, 0.918, 16.603], [3.135, 0.569, 16.773], [8.843, 4.112, 20.51], [7.433, 5.864, 20.994], [5.992, 9.366, 22.514], [0.263, 4.958, 14.476], [10.061, 9.706, 18.145], [2.866, 3.492, 16.473], [4.534, 10.387, 12.806], [7.444, 4.278, 14.677], [7.368, 9.465, 14.546], [7.642, 6.107, 18.758], [3.667, 3.423, 13.055], [7.614, 9.39, 18.93], [3.721, 2.278, 15.031], [9.412, 4.078, 18.388], [0.248, 5.866, 12.786]]}, "run_times": ["melt and quench of 2 cells with the learned potential PET-MAD, 64 runs (154 atoms): 2,004 to 4,438 s each on 4 vCPUs (AMD EPYC, Intel Xeon).", "r²SCAN relaxation, 128 runs (154 atoms): 98 to 738 s each on 16 vCPUs (AMD EPYC, Intel Xeon).", "HSE06 single point, 4 runs (154 atoms): 364 to 607 s each on 16 vCPUs (AMD EPYC)."]}